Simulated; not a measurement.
{"formula": "Fr3ICl2", "space_group": "P-3m1", "property": "spin–orbit splittings at the band edges", "method": {"name": "r²SCAN with spin–orbit coupling", "program": "dft", "known_error": "In our tests on 11 semiconductors with no atom heavier than tellurium, r²SCAN's split-off energies were typically 5% under the measured ones (in Carrier and Wei, arXiv:cond-mat/0403409), while its gaps are usually too narrow, and its spin splittings have had only one test against measurement (Sakano et al., arXiv:1205.3005)."}, "notes": ["The bands, and so the gap, were made self-consistent with spin–orbit coupling, with no atom moved.", "The crystal has an inversion, which with time reversal keeps every level twofold, so no band's spins are split.", "The remaining notes are on the crystal's structure and ground state.", "Nearly all the compounds of Fr from which the hull is built are copies of like elements' compounds, so a missing competing phase is likelier than usual.", "The gap of a halide in r²SCAN+rVV10 is typically 25 to 35% too narrow, by our tests.", "With spin–orbit coupling a gap in r²SCAN+rVV10 is usually too narrow, so it needn't be nearer the real one than the gap without."], "caution": "Some of these results are doubtful; see the notes after them.", "values": {"r²SCAN_gap_without_the_coupling_eV": 4.08, "r²SCAN_gap_with_the_coupling_eV": 3.78, "valence_top_at": "Γ", "conduction_bottom_at": "Γ", "valence_spin_splitting_meV": 0, "valence_spin_splitting_coefficient_α_eV_Å": 0, "conduction_spin_splitting_meV": 0, "conduction_spin_splitting_coefficient_α_eV_Å": 0}, "structure": {"cell": {"a": 5.174, "c": 12.604}, "sites": [["Fr", "1a", 0, 0, 0], ["Fr", "2d", "1/3", "2/3", 0.3052], ["I", "1b", 0, 0, 0.5], ["Cl", "2d", "1/3", "2/3", 0.8476]], "relaxed_in": "r²SCAN+rVV10", "starting_structure": "a guess, made by putting other elements into another crystal's structure, with its cell estimated from like compounds, by learned potentials and a fit to DFT's volumes"}, "ground_state": {"method": "r²SCAN+rVV10", "program": "dft", "energy_above_hull_meV_per_atom": 57, "magnetic_order": "none"}, "notes_on_the_results": {"notes": ["Without the coupling, the valence edge at Γ has three levels within 395 meV. With it, the second pair of levels there lies 247 meV lower than the first, and the third 1.11 eV lower. The closest fit to one threefold level has a split-off energy of 924 meV. That doesn't count as a value, since levels so far apart may be unrelated, and fit by chance.", "Without the coupling, the conduction edge isn't a threefold level that lies clear of the other bands, so it gets no split-off energy.", "The remaining notes are on the crystal's structure and ground state.", "Started from a learned potential's guess instead, DFT relaxes the crystal into another form, with space group P-3m1 and 41.28 Å³ per atom, which is 22 meV per atom lower, and which the energy above the hull doesn't count."]}, "run_times": {"this_property": ["r²SCAN single point, 2 runs (6 atoms): 8 s (50 k-points) and 8 s (144 k-points) on 4 vCPUs (AMD EPYC).", "r²SCAN single point with band energies, 2 runs (6 atoms, 50 k-points): 6 s (bands at 3 k-points) and 10 s (bands at 51 k-points) on 4 vCPUs.", "r²SCAN+SOC single point with band energies (6 atoms, 50 k-points, with a search for the band edges over many further k-points): 62 s on 16 vCPUs (Intel Xeon).", "Together these used 19 vCPU-minutes."]}}